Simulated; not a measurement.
{"defect": "a vacancy of O", "place": "5.9 Å from the electrode's outer plane at interface 1, in the amorphous ZrO₂", "stack": "amorphous ZrO₂ between Pt(111) electrodes", "series": ["A vacancy of O, in a stack of amorphous ZrO₂ between Pt(111) electrodes, by its depth"], "model": "The clean cell has 210 atoms and an area of 101 Å², with sides of 10.0 and 10.0 Å. It repeats the electrode and the oxide with no vacuum, so it's a shorted capacitor with two interfaces, whose outer planes of metal are 19.4 Å apart. The electrode is 5 atomic planes of fcc Pt(111). It has r²SCAN's lattice. The oxide has its exact formula, with no further oxygen for the electrode. So thin a glass lies partly in layers along the electrodes. In r²SCAN this glass's bands lie about 0.5 eV higher in its middle than near its faces, which a charged defect feels, and which the given edges average out. The learned potential PET-MAD melted the oxide and cooled it over 19 ps to its bulk's density, with springs that kept the electrode whole and the layers from mixing. r²SCAN took the lowest of 2 such stacks, tried 14 local disturbances on it (none of the last round lowered it by over 0.06 eV), and relaxed its atoms and period. It is one model, and a real interface has many structures. A barrier comes from a straight line through the oxide's inner potentials, extended towards the metal, though in a glass they can bend. ", "method": "Plane-wave PAW DFT, with waves that fade out about a cutoff of 510 eV and end at 561, a shifted 2×2×1 k-mesh and 0.2 eV of Gaussian smearing, extrapolated to none. The meta-GGA r²SCAN and the screened hybrid HSE06 each relaxed all the atoms, and the meta-GGA LAK is a single point on r²SCAN's structures. Each functional's last run had a search for lower electronic states, and a free spin unless a note says otherwise. A hybrid gives the oxide the widest gap of these, and is the least suited to the metal. The learned potential PET-MAD relaxed 8 starts at this site. r²SCAN relaxed 1 of the resulting forms and the unrelaxed site, and then the lowest with its ions moved as for a higher and a lower charge. HSE06 began from r²SCAN's lowest, from any near rival of another charge, from the unrelaxed site, and with those moves if a level lay near the Fermi level. Before r²SCAN's lowest form was chosen, another learned potential relaxed 64 distortions of the best so far, which gave no new form to try. The lattice is the clean stack's. Every formation energy includes r²SCAN's step to a 4×4×1 mesh, which is −0.02 eV. The oxide's band edges are its bulk's in the same functional, lined up by the potential at its inner atoms. A glass's lie in the tails of its bands. The cell is neutral, so any charge on the defect comes from the electrodes, whose Fermi level sets it. Every value is for this cell's 9.9 × 10¹³ defects per cm², with no correction to a lone defect. Inside the oxide that density favours smaller charges, lowers a positive defect's levels and raises a negative one's. No value has vibrations or temperature.", "known_errors": "Against 10 measured barriers for electrons, in stacks with stoichiometric interfaces, HSE06 was 1.34 eV off on average (42% of their size), mostly too low. That failed our check, as it did no better between like cases than predicting no change. Against 8 measured barriers for electrons, in stacks with oxidised interfaces, HSE06 was 0.80 eV off on average (25% of their size), mostly too low. That failed our check, as it did no better between like cases than predicting no change. A defect's shift of the barrier had the measured sign in 9 of 9 cases in HSE06, as a median over sites, though 7 of those medians were under 0.1 eV. No formation energy or size of a shift was checked. Where this model's barriers differ from a real gate's, a defect inside the oxide can take another charge there, and its energy differs by about its charge times that. In r²SCAN, doubling the cell's area (at one k-point) lowered the formation energies of charged defects inside the oxide by 0.07 to 0.21 eV in HfO₂ (four cases, averaging 3.5% of their mean size) and by 0.4 to 0.5 eV in SiO₂ (three, 23%). It moved two in amorphous Al₂O₃ by −0.1 and +0.7 eV, the second of which had rebuilt the small cell's glass, and two at an interface by up to 0.06 eV. A harder search, from other random starts, agreed within 0.02 eV in 22 of 23 sampled cases, and lowered one O vacancy in a glass by 1.4 eV (23%). Both used only PET-MAD. Further starts from another learned potential lowered 5 of 50 cases by over 0.1 eV, by a median of 0.4 eV (19%) and up to 4.8, and the method says whether this case had those. No search annealed, so a lower form can still be missed, above all in a glass.", "notes": ["In every relaxation with r²SCAN the vacancy hopped or its surroundings rebonded, so those values are of what it became. The place, bonds and peaks given are the first site's, and it may now lie several Å from there.", "In r²SCAN O198 has left its site, 3.0 Å from the electrode's outer plane at interface 1, in the amorphous ZrO₂, for a place 1.9 Å away and 2.9 Å from the electrode's outer plane at interface 1. O163 also moved by over 1.7 Å. So the values are of the defect together with that rearrangement.", "The values in HSE06 are of another structure than r²SCAN's lowest, which doesn't have the same rearrangement.", "It's only metastable here: a relaxation in which the vacancy hopped or its surroundings rebonded gave a lower formation energy, of about 2.26 eV in HSE06.", "In HSE06 and r²SCAN the bonding also changed over 5 Å from the defect (O176–Zr192, Pt63–O194, Zr122–O136 and Pt62–O203), which is particular to this model, and the bands' shifts include that dipole. Atoms there moved by up to 0.7 Å, so in another cell the energy could differ by half an eV or more.", "By a continuum model that is good to about a factor of two, with a charge of +2 its periodic copies raise the formation energy by roughly 0.1 eV, against a lone defect's between the same electrodes.", "With a free spin HSE06 makes a false magnet of this electrode (0.48 μB on its average atom), so its values here have no spin.", "With a free spin LAK makes a false magnet of this electrode (0.45 μB on its average atom), so its values here have no spin."], "conventions": "A formation energy exchanges atoms with O₂ molecules. Edges and peaks count from the Fermi level, and the near atoms' places from the defect, with z rising through the oxide from interface 1 to 2. The barrier runs from the Fermi level to the oxide's conduction edge, and HSE06's is for its own relaxed stack. The bands' shift fades towards a far electrode because the two are shorted. A peak is one in the density of Kohn–Sham states on the oxide's atoms near the defect, between −5 and +2.8 eV, and isn't a charge transition level. An orbital of both spins that lay wholly on those atoms would count as two states. The defect's charge state counts from the clean site, and is inferred from the count of electrons, the spin and the electrode's gain of Bader electrons, where those agree. Other charge states are given if they were found within 0.7 eV in r²SCAN, or 0.35 in HSE06. The electrode's gain is a tenth to four fifths of the charge, since the oxide's polarisation offsets part of it, and its outer layer can take part. The energy of moving this site's O atom elsewhere is the vacancy's formation energy plus that of the O in its new place, in a separate cell with r²SCAN's structure, so the two don't interact. A negative scavenging energy means that the electrode's interior would take it. An O that is added at the interface often takes another's site and pushes that one along it or into the oxide, so its energy depends on this model's structure.", "the_site_in_the_clean_stack_in_r²SCAN": [{"atom": "O93", "bonds_angstrom": ["Zr 2.05", "Zr 2.09", "Zr 2.15"], "bader_charge": -1.33}], "formation_energy_eV": {"HSE06": 3.85, "LAK": 2.95, "r²SCAN": 2.77}, "inferred_charge_state": {"HSE06": "+2", "LAK": "+2", "r²SCAN": "+2"}, "scavenging_energies_eV": {"between the electrode's inner atoms": {"HSE06": 4.74, "LAK": 3.85, "r²SCAN": 3.67}}, "moving_its_O_to_the_nearer_interface_eV": {"HSE06": 2.46, "LAK": 1.62, "r²SCAN": 1.25}, "electron_barrier_of_the_clean_interface_eV": {"HSE06": 2.95, "LAK": 2.4, "r²SCAN": 2.41}, "agreement_of_the_functionals": {"formation_energy": "the same sign in all, with a spread of 1.08 eV, or 34% of its mean size"}, "relaxed_structure": {"HSE06": {"bonds_angstrom": {"Zr162": {"O118": 1.93, "O119": 2.03, "O141": 2.08, "O184": 2.12, "O202": 2.12, "O155": 2.79}, "Zr189": {"O129": 1.98, "O163": 2.08, "O107": 2.09, "O139": 2.1, "O103": 2.12, "O151": 2.21}, "Zr84": {"O86": 1.99, "O173": 2.03, "O184": 2.1, "O151": 2.13, "O160": 2.16, "O114": 2.28}}, "distances_across_the_vacancy_angstrom": {"Zr162–Zr84": {"now": 3.57, "clean": 3.29}, "Zr189–Zr84": {"now": 3.91, "clean": 3.49}, "Zr162–Zr189": {"now": 4.17, "clean": 3.81}}, "new_bonds_between_host_atoms_angstrom": {"O155–Zr162": 2.79, "O176–Zr192": 2.78}, "broken_bonds_angstrom": {"Zr84–O161": 3.06, "Zr87–O178": 3.07, "O147–Zr192": 2.95}, "largest_move_of_a_host_atom_angstrom": {"within 5 Å": 0.5, "beyond": 0.34}, "near_atoms_angstrom": {"O151": [0.85, 1.85, 0.42], "Zr162": [-2.16, -0.26, -0.42], "O184": [-1.59, -0.28, 1.62], "Zr189": [1.81, 0.73, -1.23], "Zr84": [-0.1, 1.11, 2.16], "O163": [1.26, -1.19, -1.8], "O141": [-1.87, 1.57, -1.35], "O155": [-0.98, -2.8, -0.4], "O173": [1.83, 0.56, 2.44], "O103": [0.52, 1.33, -2.8], "O202": [-1.88, -0.67, -2.49], "O114": [-1.93, 2.23, 1.37], "O161": [0.29, -1.89, 2.63], "O139": [3.36, 0.58, 0.18], "Zr126": [0.53, -3.09, -1.97], "Zr83": [-0.06, -3.46, 1.45], "O119": [-3.79, 0.72, 0.28], "O107": [2.19, 2.76, -1.6], "O118": [-3.51, -1.64, -0.49], "O160": [-0.23, 0.1, 4.06], "O129": [3.13, 0.54, -2.69], "O86": [-0.18, 2.73, 3.32]}}, "r²SCAN": {"bonds_angstrom": {"Zr162": {"O141": 2.03, "O118": 2.1, "O184": 2.14, "O202": 2.18, "O119": 2.2, "O155": 2.25, "O163": 2.31}, "Zr189": {"O163": 2.09, "O139": 2.09, "O107": 2.14, "O103": 2.15, "O129": 2.17, "O151": 2.34, "O147": 2.35}, "Zr84": {"O173": 2.04, "O86": 2.04, "O151": 2.09, "O184": 2.15, "O114": 2.23, "O160": 2.24}}, "distances_across_the_vacancy_angstrom": {"Zr162–Zr84": {"now": 3.52, "clean": 3.28}, "Zr189–Zr84": {"now": 3.84, "clean": 3.49}, "Zr162–Zr189": {"now": 4.1, "clean": 3.79}}, "new_bonds_between_host_atoms_angstrom": {"Pt63–O194": 2.26, "Zr122–O136": 2.17, "Zr126–O202": 2.44, "O147–Zr189": 2.35, "O155–Zr162": 2.25, "O158–Zr188": 2.24, "Zr162–O163": 2.31, "O176–Zr192": 2.47}, "broken_bonds_angstrom": {"Pt62–O203": 2.71, "Zr84–O161": 2.9, "Zr87–O178": 3.3, "O109–Zr126": 3.07, "O114–Zr162": 3.25, "Zr122–O198": 4.47, "Zr146–O163": 4.18, "O147–Zr192": 3.37, "O158–Zr179": 3.34}, "largest_move_of_a_host_atom_angstrom": {"within 5 Å": 1.85, "beyond": 0.71}}}, "electrons": {"HSE06": {"oxide_edges_nearest_the_defect_in_the_clean_stack_eV": {"valence": -2.08, "conduction": 2.98}, "those_edges_as_the_layer_of_defects_shifts_them_eV": {"valence": -2.65, "conduction": 2.41}, "peaks_that_it_adds_in_that_gap": [{"eV": 2.03, "state": "empty", "states_on_the_near_atoms": 1.5, "mostly_on": ["Zr162", "Zr189", "Zr84", "O151"]}], "bader_electrons_gained_by_the_electrode": 0.84, "bader_charges": {"Zr162": 2.64, "Zr189": 2.69, "Zr84": 2.67}, "their_changes_from_the_clean_stack": {"Zr162": -0.05, "Zr189": -0.05, "Zr84": -0.04}, "shift_of_the_oxide's_bands_eV_by_distance_from_that_interface": {"4 Å": -0.42, "8 Å": -0.58, "10 Å": -0.51, "13 Å": -0.39, "16 Å": -0.25}}, "LAK": {"oxide_edges_nearest_the_defect_in_the_clean_stack_eV": {"valence": -1.65, "conduction": 2.45}, "those_edges_as_the_layer_of_defects_shifts_them_eV": {"valence": -2.15, "conduction": 1.94}, "peaks_that_it_adds_in_that_gap": "none found", "bader_electrons_gained_by_the_electrode": 0.76, "bader_charges": {"Zr162": 2.68, "Zr189": 2.71, "Zr84": 2.67}, "their_changes_from_the_clean_stack": {"Zr162": 0.0, "Zr189": -0.02, "Zr84": -0.03}, "shift_of_the_oxide's_bands_eV_by_distance_from_that_interface": {"4 Å": -0.52, "8 Å": -0.52, "11 Å": -0.4, "13 Å": -0.29, "16 Å": -0.17}}, "r²SCAN": {"oxide_edges_nearest_the_defect_in_the_clean_stack_eV": {"valence": -1.54, "conduction": 2.46}, "those_edges_as_the_layer_of_defects_shifts_them_eV": {"valence": -2.05, "conduction": 1.95}, "peaks_that_it_adds_in_that_gap": "none found", "bader_electrons_gained_by_the_electrode": 0.73, "bader_charges": {"Zr162": 2.64, "Zr189": 2.68, "Zr84": 2.63}, "their_changes_from_the_clean_stack": {"Zr162": 0.0, "Zr189": -0.02, "Zr84": -0.03}, "spin_on_the_near_atoms_muB": 0.0, "shift_of_the_oxide's_bands_eV_by_distance_from_that_interface": {"4 Å": -0.54, "8 Å": -0.54, "11 Å": -0.41, "13 Å": -0.29, "16 Å": -0.18}}}, "run_times": ["search of the defect's forms with the learned potential PET-MAD, 3 runs (209 to 211 atoms): 140 to 265 s each on 16 vCPUs (AMD EPYC, Intel Xeon).", "relaxation with r²SCAN, 13 runs (210 to 211 atoms): 99 to 433 s each on 16 vCPUs (AMD EPYC, Intel Xeon).", "single point with r²SCAN, 5 runs (210 to 211 atoms): 164 to 967 s each on 32 vCPUs (AMD EPYC, Intel Xeon).", "relaxation with r²SCAN, 4 runs (209 atoms): 908 to 2,002 s each on 32 vCPUs (AMD EPYC, Intel Xeon).", "relaxations with a learned potential, and not DFT, 3 runs (209 to 211 atoms): 6 to 11 s each on one shared H100.", "single point with r²SCAN, 3 runs (209 to 211 atoms): 14 to 33 s each on one H100.", "relaxation with r²SCAN (210 atoms): 18 s on one H100.", "single point with HSE06, 3 runs (210 to 211 atoms): 60 to 302 s each on one H200.", "relaxation with HSE06, 4 runs (209 to 210 atoms): 31 to 54 s each on one H100.", "single point with HSE06, 3 runs (209 to 211 atoms): 62 to 64 s each on one H100.", "single point with LAK (210 atoms): 1,994 s on 32 vCPUs (AMD EPYC).", "single point with LAK, 2 runs (210 to 211 atoms): 333 to 468 s each on 16 vCPUs (AMD EPYC).", "single point with LAK, 2 runs (209 to 211 atoms): 19 to 20 s each on one H100.", "survey of an interstitial's places with the learned potential PET-MAD, 2 runs (211 atoms): 93 to 127 s each on 16 vCPUs (AMD EPYC).", "single point with PBEsol, 2 runs (210 to 211 atoms): 248 to 423 s each on 32 vCPUs (AMD EPYC).", "single point with PBEsol (211 atoms): 27 s on one H100."]}